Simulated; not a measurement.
{"formula": "Cs4Tc6Se13", "space_group": "C2/c", "property": "refractive index and optical absorption", "method": {"name": "r²SCAN+rVV10 by independent particles, moved to HSE06's gap, without excitons, local fields, phonons or spin–orbit coupling", "program": "dft", "known_error": "In our tests on 54 crystals with direct gaps over 1.2 eV, it missed the refractive index measured below the gap by 3% on average, while Abbe numbers were about a quarter too high, and absorption near the edge was often only half the measured."}, "notes": ["The onsets share the error of HSE06's gap. In our tests on 150 semiconductors to which it gave 1 to 4 eV, HSE06 missed the measured gap by 0.3 eV on average, and was up to about 1 eV too narrow in ionic ones.", "Coordinates of k are in the reciprocal axes of the conventional cell."], "caution": "Some of these results are doubtful; see the notes after them.", "values": {"refractive_index_at_long_wavelengths": 2.92, "electronic_permittivity": 8.52, "refractive_index_at_589_nm": 3.52, "refractive_index_at_589_nm_by_polarisation": {"along b": 3.37, "at 35° from a": 3.54, "at 24° from c": 3.65}, "birefringence_at_long_wavelengths": 0.118, "birefringence_at_589_nm": 0.285, "abbe_number": null, "onset_of_direct_absorption_at_1_per_μm_eV": 1.77, "onset_above_band_gap_eV": 0.19, "onset_of_direct_absorption_at_10_per_μm_eV": 2.23, "direct_absorption_at_589_nm_per_μm": 8.1, "efficiency_of_an_ideal_solar_cell_0.5_μm_thick_by_direct_absorption_percent": 25.8}, "structure": {"cell": {"a": 10.307, "b": 17.821, "c": 14.144, "beta": 101}, "sites": [["Cs", "8f", 0.1998, 0.019, 0.2709], ["Cs", "8f", 0.2186, 0.3808, 0.4209], ["Tc", "8f", 0.135, 0.2166, 0.0749], ["Tc", "8f", 0.1458, 0.2058, 0.8931], ["Tc", "8f", 0.1534, 0.3385, 0.9767], ["Se", "4e", 0, 0.8623, 0.25], ["Se", "8f", 0.0064, 0.4609, 0.9307], ["Se", "8f", 0.0484, 0.1812, 0.3338], ["Se", "8f", 0.0515, 0.2608, 0.5549], ["Se", "8f", 0.1316, 0.0895, 0.9938], ["Se", "8f", 0.1448, 0.3433, 0.1526], ["Se", "8f", 0.1666, 0.3225, 0.8023]], "relaxed_in": "r²SCAN+rVV10", "starting_structure": "a calculated one from the Open Quantum Materials Database"}, "ground_state": {"method": "r²SCAN+rVV10", "program": "dft", "energy_above_hull_meV_per_atom": 0, "magnetic_order": "none"}, "notes_on_the_results": {"notes": ["Every transition is moved up by 0.49 eV, which makes the least direct gap 1.58 eV, as in HSE06. That is also its band gap.", "The transition across r²SCAN+rVV10's least direct gap, at the zone-boundary point k = (0, 1, 0), is weak: its Kane energy 2|p|²/m is 0.02 eV, as a mean over polarisations. The first transition at that point whose mean Kane energy is 1 eV or more lies 1.35 eV higher.", "Some polarisation reaches 1 per μm at 1.75 eV, and at 1.85 eV all of them do, a spread of 0.10 eV. The first polarisation lies at 37° from a and the last at 43° from c, 85° apart.", "Up to 9 eV, the mean ε₂, smoothed by 0.1 eV, has peaks of 10 at 3.2 eV, 11 at 4.6 eV and 5.2 at 7.3 eV.", "Light of 589 nm lies above the direct gap, so the index there is the real part of a complex one, which we haven't tested and which can change fast with the wavelength. The mean index rises by 0.0358 from 656 to 486 nm, for an Abbe number of 70.1, which doesn't count, since the crystal absorbs at or near those wavelengths.", "Sunlight (AM1.5G) offers 26.2 mA/cm² above the band gap of 1.58 eV, of which a film 500 nm thick on a mirror, with no reflection at its front, absorbs 22.0. With only the radiative loss of a perfect absorber with that gap, a film's efficiency would be 25.8%.", "The remaining notes are on the crystal's structure and ground state.", "At its size, the gap in r²SCAN+rVV10 is typically 20 to 40% too narrow, by our tests, and can be under half the real one."]}, "run_times": {"this_property": ["HSE06 single point with band energies (46 atoms, 3 k-points, bands at 5 k-points): 95 s on 32 vCPUs (Intel Xeon).", "r²SCAN+rVV10 single point with independent-particle optics (46 atoms, 18 k-points, 620 bands, k·p interpolation between the k-points): 2.1 min on 16 vCPUs (AMD EPYC).", "r²SCAN+rVV10 single point with independent-particle optics (46 atoms, 18 k-points, 1 k-point for the optics, 130 empty bands): 93 s on 16 vCPUs (AMD EPYC).", "Together these used 1.8 vCPU-hours."]}}